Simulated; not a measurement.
{"formula": "SrRhZn2", "space_group": "R-3m", "property": "relaxed structure and formation energy", "method": {"name": "r²SCAN", "program": "dft", "known_error": "On alloys and other crystals with few anions or none in our tests, it missed measured formation enthalpies by 0.05 eV per atom and volumes by 1.5% on average. Its competing phases and elements may have used any of our builds. Put on one zero, their energies agreed within 0.13 meV per atom in nine of ten, but about one magnetic run in fifty ended in another state."}, "notes": ["A learned potential took the relaxation's first steps, and DFT finished it. No distortion of lower symmetry was looked for, except any that an order of spins or orbitals brings, so the crystal may be unstable against one.", "The hull is built from a list of measured and predicted phases of these elements, in the same method. Most of those were relaxed by a learned potential and then loosely by DFT, which in a few left the potential's cell as it was.", "In our tests the cohesive energies of 22 transition metals missed by 0.4 eV per atom on average, and a compound carries its elements' errors in proportion.", "The states at the Fermi level are averaged over about 0.1 eV.", "The formation energy is relative to fcc Sr (ferromagnetic in r²SCAN, unlike the real metal; the moments lower that metal by about 8 meV per Sr atom), fcc Rh and hcp Zn."], "structure": {"cell": {"a": 4.3, "c": 16.251}, "sites": [["Sr", "3a", 0, 0, 0], ["Rh", "3b", 0, 0, 0.5], ["Zn", "6c", 0, 0, 0.1962]], "relaxed_in": "r²SCAN", "before_relaxation": {"source": "a calculated one from the Alexandria database", "space_group": "R-3m", "cell": {"a": 4.345, "c": 16.283}, "sites": [["Sr", "3a", 0, 0, 0], ["Rh", "3b", 0, 0, 0.5], ["Zn", "6c", 0, 0, 0.1988]]}}, "values": {"formation_energy_eV_per_atom": -0.399, "energy_above_hull_meV_per_atom": 17, "cohesive_energy_eV_per_atom": 2.94, "band_gap_eV": 0.0, "states_at_fermi_level_per_eV_per_atom": 0.42, "unenhanced_sommerfeld_coefficient_mJ_per_K2_per_mol_of_atoms": 0.98, "density_g_per_cm3": 6.15, "volume_Å3_per_atom": 21.68, "magnetic_order": "none", "dimensions_of_bonding": 3, "is_polar": false, "nearest_neighbours_Å": {"Rh–Zn": 2.53, "Sr–Zn": 3.19}, "neighbours": {"Sr": "8 Zn (2 at 3.19 and 6 at 3.34 Å) and 6 Rh at 3.67 Å", "Rh": "6 Zn at 2.53 Å and 6 Sr at 3.67 Å [icosahedron]", "Zn": "3 Rh at 2.53 Å, 3 Zn at 2.66 Å and 4 Sr (1 at 3.19 and 3 at 3.34 Å)"}, "lowest_mixture_of_other_formulas": [{"formula": "Sr2Rh2Zn3", "space_group": "C2/m", "share_of_atoms": 0.583, "formation_energy_eV_per_atom": -0.418, "structure_is_from": "Alexandria"}, {"formula": "SrRhZn3", "space_group": "P4/nmm", "share_of_atoms": 0.417, "formation_energy_eV_per_atom": -0.376, "structure_is_from": "OQMD"}], "energy_above_that_mixture_meV_per_atom": 2}, "notes_on_the_results": {"notes": ["The crystal lies 17 meV per atom above another structure of this formula, one from Alexandria in space group Pnma. That structure has a formation energy of −0.416 eV per atom and 20.5 Å³ per atom, and is listed with 32 atoms in its primitive cell. On its own mesh of k-points, that structure's gap is zero in r²SCAN.", "No lower state came from starting with parallel or opposed spins."]}, "run_times": {"relaxation_and_ground_state": ["The learned potential PET-MAD, first guess at the structure, which DFT may not use (4 atoms): 9 s on 4 vCPUs (AMD EPYC).", "r²SCAN single point, 7 runs: from 5 s (4 atoms, 448 k-points, light settings) to 15 s (8 atoms, 256 k-points, spin-polarised, light settings) on 4 vCPUs (Intel Xeon), summing to 55 s.", "r²SCAN single point, 2 runs (8 atoms, spin-polarised, light settings): 4 s (224 k-points) and 8 s (256 k-points) on 16 vCPUs.", "r²SCAN relaxation (4 atoms, 500 k-points, 6 steps): 11 s on 4 vCPUs (Intel Xeon).", "r²SCAN relaxation (4 atoms, 2,560 k-points, 5 steps): 10 s on 16 vCPUs (Intel Xeon).", "r²SCAN single point with band energies (4 atoms, 675 k-points, bands at 264 k-points): 16 s on 4 vCPUs (Intel Xeon).", "Together these used 12 vCPU-minutes."]}}